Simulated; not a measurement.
{"formula": "BaCu3Zn2", "space_group": "P6/mmm", "property": "electric field gradients and quadrupole couplings", "method": {"name": "r²SCAN", "program": "dft", "known_error": "In our tests on 74 crystals, 83 quadrupole couplings of various elements lay typically 10% from the measured ones, and within 25% four times in five, though small ones can be far off."}, "notes": ["The gradients are for atoms at rest. Vzz is the tensor's principal value of largest size. A coupling is the size of eQVzz/h, for the isotope's tabulated quadrupole moment Q (Stone, IAEA, INDC(NDS)-0833, 2021)."], "caution": "Some of these results are doubtful; see the notes after them.", "structure": {"cell": {"a": 5.629, "c": 3.902}, "sites": [["Ba", "1a", 0, 0, 0], ["Cu", "3g", 0.5, 0, 0.5], ["Zn", "2c", "1/3", "2/3", 0]], "relaxed_in": "r²SCAN", "starting_structure": "a calculated one from the Alexandria database"}, "values": {"sites": {"Ba": {"Vzz_1e21_V_per_m2": 15.7, "asymmetry": 0.0, "isotope": "137Ba", "quadrupole_coupling_size_MHz": 89.6, "highest_NQR_line_MHz": 44.8}, "Cu": {"Vzz_1e21_V_per_m2": 4.3, "asymmetry": 0.02, "Vzz_axis": "at right angles to c", "isotope": "63Cu", "quadrupole_coupling_size_MHz": 22.9, "highest_NQR_line_MHz": 11.4}, "Zn": {"Vzz_1e21_V_per_m2": -3.5, "asymmetry": 0.0, "isotope": "67Zn", "quadrupole_coupling_size_MHz": 10.3, "highest_NQR_line_MHz": 3.1}}}, "ground_state": {"method": "r²SCAN", "program": "dft", "energy_above_hull_meV_per_atom": 80, "magnetic_order": "none"}, "notes_on_the_results": {"notes": ["Among the atoms of Cu, Vzz lies along 3 different directions.", "By Löwdin's projections, Cu's d orbitals hold 9.80 electrons, and dxy + dx²−y² − (dxz + dyz)/2 − dz² is −0.01, with z along the axis of Vzz. These counts move charge from anions to cations, so they compare only between sites with like neighbours, and to about 0.03 electron. A positive imbalance makes Vzz more positive, but uneven p orbitals, which aren't counted, often outweigh it.", "At Ba and Zn, a coarser mesh of k-points may change the gradient by up to a quarter, or by 0.04 × 10²¹ V/m² where it is small.", "The remaining notes are on the crystal's structure and ground state.", "Another structure of this formula, one from Alexandria in space group Cmcm, lies 76 meV per atom below the crystal."]}, "run_times": {"this_property": ["r²SCAN single point with electric field gradients (6 atoms, 4,725 k-points): 10 s on 16 vCPUs (Intel Xeon).", "r²SCAN single point with electric field gradients (6 atoms, 2,304 k-points): 24 s on 4 vCPUs (Intel Xeon).", "r²SCAN single point (6 atoms, 1,053 k-points): 19 s on 4 vCPUs (Intel Xeon).", "Together these used 5.5 vCPU-minutes."]}}